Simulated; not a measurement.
{"material": "amorphous Zr₀.₆Hf₀.₄O₂ on Ge", "family": "amorphous insulators on silicon, germanium and other cubic channels", "design": {"channel": "Ge", "host": "Zr", "guest": "Hf", "share": 0.4, "nitrogen": 0}, "what": "one periodic stack of amorphous Zr₀.₆Hf₀.₄O₂ and Ge(001), with two interfaces", "formula": "Hf16Zr24Ge88O96", "method": "A stack is periodic, with two abrupt interfaces on Ge(001), and has no native oxide, interlayer, hydrogen or fixed charge. The insulator has just enough extra anions to take the electrons of the faces' cut bonds. The insulator was melted and quenched between the faces by the learned potential PET-MAD, with every mass set to 25 u, under restraints that keep the channel whole, its back bonds free of anions, the anions apart and the film unpolarised. Then r²SCAN relaxed it for up to about eight steps at one k-point, with the channel's inner planes held, and lined up the two sides by the potentials at their atoms. The insulator's edges are medians over 6 cells of the glass alone, which PET-MAD quenched and r²SCAN relaxed. They are from PBE0 with 1/ε∞ of exact exchange, in one snapshot of PET-MAD's zero-point and 300 K vibrations. The channel's edges are HSE06's at r²SCAN's lattice, with the valence edge raised as spin–orbit coupling raises r²SCAN's. The code is our DFT code, but for the channel's lattice and spin–orbit shift and the glass's ε∞, which are VASP's.", "check_against_measurements": {"summary": "This method failed its check, against internal photoemission from one group on 12 channels and photoemission from seven groups on silicon. Between channels, a change in the insulator's conduction edge over the channel's valence edge was 0.68 eV off (root mean square), where 0.5 was allowed and predicting no change gives 0.70. A change of insulator was 0.69 eV off for electrons, against 0.64, and 0.87 for holes, against 0.92. Without silica, both were about twice as far off as predicting no change. Against internal photoemission, the conduction edges of insulators other than silica lay 0.5 eV too low on silicon, on average, and 0.5 eV too high on germanium. Barriers for holes were 0.7 eV too high on average, and Al₂O₃'s and HfO₂'s on silicon 0.9 to 2.3 eV too high. Nine of the alloy channels weren't compared, SiGe among them. The channel's gap, which the barrier for electrons subtracts, is unchecked, as are the density, the permittivity and the bonds.", "properties": {}}, "caveats": ["The potential feels no long-range field, and it sets where the ions near the interface end up, and so the interface's dipole. Melting eight pairs again in r²SCAN moved their mean barriers by up to 0.7 eV, and the standard errors leave that out.", "A stack has a gap if r²SCAN gives it over 0.3 eV at its one k-point. The others are averaged in, and the mean is unsound if they are the majority.", "By our own rule, a cell is partly crystallised if its cations' strongest Bragg peak is over half a perfect crystal's. Glassy ones have 0.15 to 0.4 of it, and some lie between.", "The hybrid's gaps of these glasses can miss those of real films by about 2 eV either way. Silica's is 9.9 eV against a measured 8.9 (Afanas'ev and Stesmans, 2000)."], "this_stack": {"electron_barrier_ev": 2.071, "hole_barrier_ev": 2.945, "r2scan_gap_at_one_k_point_ev": 0.489}, "mean_of_all_stacks": {"electron_barrier_ev": 2.233, "hole_barrier_ev": 2.783, "percent_with_a_gap": 100.0}, "partly_crystallised": false, "strongest_bragg_peak_of_the_cations": 0.288, "mean_atom_of_the_channel_faces": {"bonds_to_insulator_anions": 2.312, "bonds_to_insulator_cations": 0.0, "bonds_along_the_face": 0.0, "share_with_under_four_bonds": 0.0}, "largest_force_left_ev_angstrom": 0.123, "quench_ps": 13.8, "structure_from_learned_potential": {"lattice_angstrom": [[11.361, 0.0, 0.0], [0.0, 11.361, 0.0], [0.0, 0.0, 29.311]], "sites_fractional": [["Ge", 0.9585, 0.0123, 0.4909], ["Ge", 0.2824, 0.2954, 0.4866], ["Ge", 0.0291, 0.5279, 0.4978], ["Ge", 0.2563, 0.7446, 0.4824], ["Ge", 0.4934, 0.0212, 0.4876], ["Ge", 0.741, 0.2017, 0.4924], ["Ge", 0.5112, 0.4896, 0.4931], ["Ge", 0.7746, 0.7756, 0.4764], ["Ge", 0.1252, 0.3868, 0.4414], ["Ge", 0.3732, 0.141, 0.436], ["Ge", 0.1153, 0.8851, 0.4422], ["Ge", 0.3941, 0.6224, 0.4386], ["Ge", 0.6375, 0.3657, 0.4417], ["Ge", 0.872, 0.1302, 0.4294], ["Ge", 0.6148, 0.8803, 0.4368], ["Ge", 0.8932, 0.6281, 0.4377], ["Ge", 0.0072, 0.2582, 0.3888], ["Ge", 0.248, 0.0014, 0.3912], ["Ge", 0.0111, 0.7551, 0.388], ["Ge", 0.2544, 0.5051, 0.3901], ["Ge", 0.506, 0.2581, 0.3883], ["Ge", 0.7448, 0.999, 0.3867], ["Ge", 0.5016, 0.7505, 0.3876], ["Ge", 0.7542, 0.5, 0.3918], ["Ge", 0.125, 0.125, 0.3391], ["Ge", 0.375, 0.375, 0.3391], ["Ge", 0.125, 0.625, 0.3391], ["Ge", 0.375, 0.875, 0.3391], ["Ge", 0.625, 0.125, 0.3391], ["Ge", 0.875, 0.375, 0.3391], ["Ge", 0.625, 0.625, 0.3391], ["Ge", 0.875, 0.875, 0.3391], ["Ge", 0.0, 0.0, 0.2907], ["Ge", 0.25, 0.25, 0.2907], ["Ge", 0.0, 0.5, 0.2907], ["Ge", 0.25, 0.75, 0.2907], ["Ge", 0.5, 0.0, 0.2907], ["Ge", 0.75, 0.25, 0.2907], ["Ge", 0.5, 0.5, 0.2907], ["Ge", 0.75, 0.75, 0.2907], ["Ge", 0.125, 0.375, 0.2422], ["Ge", 0.375, 0.125, 0.2422], ["Ge", 0.125, 0.875, 0.2422], ["Ge", 0.375, 0.625, 0.2422], ["Ge", 0.625, 0.375, 0.2422], ["Ge", 0.875, 0.125, 0.2422], ["Ge", 0.625, 0.875, 0.2422], ["Ge", 0.875, 0.625, 0.2422], ["Ge", 0.0, 0.25, 0.1938], ["Ge", 0.25, 0.0, 0.1938], ["Ge", 0.0, 0.75, 0.1938], ["Ge", 0.25, 0.5, 0.1938], ["Ge", 0.5, 0.25, 0.1938], ["Ge", 0.75, 0.0, 0.1938], ["Ge", 0.5, 0.75, 0.1938], ["Ge", 0.75, 0.5, 0.1938], ["Ge", 0.125, 0.125, 0.1453], ["Ge", 0.375, 0.375, 0.1453], ["Ge", 0.125, 0.625, 0.1453], ["Ge", 0.375, 0.875, 0.1453], ["Ge", 0.625, 0.125, 0.1453], ["Ge", 0.875, 0.375, 0.1453], ["Ge", 0.625, 0.625, 0.1453], ["Ge", 0.875, 0.875, 0.1453], ["Ge", 0.0023, 0.9984, 0.094], ["Ge", 0.2487, 0.2517, 0.0955], ["Ge", 0.0015, 0.4992, 0.0953], ["Ge", 0.2529, 0.7451, 0.097], ["Ge", 0.5028, 0.0007, 0.0979], ["Ge", 0.7547, 0.244, 0.096], ["Ge", 0.5, 0.4984, 0.0932], ["Ge", 0.7541, 0.7449, 0.0961], ["Ge", 0.1255, 0.3749, 0.0463], ["Ge", 0.3794, 0.1269, 0.0501], ["Ge", 0.1282, 0.865, 0.0478], ["Ge", 0.3647, 0.6189, 0.0449], ["Ge", 0.631, 0.3666, 0.0472], ["Ge", 0.8775, 0.1213, 0.0442], ["Ge", 0.6335, 0.8785, 0.052], ["Ge", 0.8794, 0.6234, 0.0454], ["Ge", 0.9943, 0.2591, 0.9969], ["Ge", 0.2767, 0.9778, 0.0053], ["Ge", 0.0085, 0.7437, 0.9951], ["Ge", 0.2365, 0.4977, 0.9918], ["Ge", 0.5238, 0.2219, 0.0], ["Ge", 0.7603, 0.9839, 0.9968], ["Ge", 0.4926, 0.7656, 0.0092], ["Ge", 0.7827, 0.4647, 0.0004], ["Zr", 0.882, 0.8636, 0.9121], ["Zr", 0.1812, 0.6439, 0.5769], ["O", 0.3605, 0.3915, 0.9834], ["O", 0.5277, 0.8295, 0.7088], ["O", 0.7374, 0.3172, 0.5329], ["O", 0.0494, 0.1979, 0.8469], ["Zr", 0.5414, 0.6728, 0.7418], ["Zr", 0.6563, 0.8392, 0.6574], ["O", 0.419, 0.9724, 0.6535], ["Hf", 0.3858, 0.2349, 0.8184], ["Hf", 0.6705, 0.2183, 0.8027], ["O", 0.2341, 0.4942, 0.9272], ["Zr", 0.479, 0.9949, 0.7318], ["Hf", 0.1535, 0.3707, 0.7294], ["O", 0.6822, 0.6794, 0.685], ["O", 0.9974, 0.4392, 0.8891], ["O", 0.825, 0.8821, 0.6856], ["O", 0.1145, 0.597, 0.6403], ["O", 0.3006, 0.7221, 0.6264], ["Zr", 0.2684, 0.9155, 0.7961], ["O", 0.1617, 0.5558, 0.733], ["O", 0.2363, 0.2598, 0.5432], ["Zr", 0.8338, 0.6453, 0.7176], ["Zr", 0.9471, 0.8216, 0.6216], ["Hf", 0.1991, 0.6945, 0.6877], ["O", 0.4716, 0.8763, 0.7922], ["O", 0.3094, 0.7615, 0.5407], ["O", 0.5487, 0.5307, 0.5499], ["Hf", 0.6377, 0.1278, 0.9099], ["O", 0.6289, 0.0869, 0.5096], ["Zr", 0.9231, 0.0465, 0.8219], ["Zr", 0.2626, 0.327, 0.6224], ["O", 0.7524, 0.9852, 0.9345], ["O", 0.7294, 0.0789, 0.8483], ["O", 0.6231, 0.1039, 0.9829], ["O", 0.3964, 0.3883, 0.5052], ["O", 0.578, 0.7164, 0.9639], ["O", 0.2483, 0.7387, 0.8212], ["O", 0.8457, 0.1523, 0.6765], ["Hf", 0.1423, 0.3582, 0.8416], ["O", 0.7036, 0.3138, 0.7387], ["Zr", 0.3981, 0.8653, 0.5944], ["O", 0.726, 0.4959, 0.9451], ["O", 0.8884, 0.4735, 0.6979], ["O", 0.1753, 0.7889, 0.7481], ["O", 0.8523, 0.1097, 0.526], ["Zr", 0.033, 0.9013, 0.7312], ["Hf", 0.1372, 0.1041, 0.8985], ["O", 0.0938, 0.9761, 0.7925], ["O", 0.0881, 0.0413, 0.5226], ["O", 0.5774, 0.94, 0.5958], ["O", 0.4844, 0.5227, 0.9005], ["Hf", 0.3606, 0.6019, 0.85], ["O", 0.2351, 0.3003, 0.7846], ["O", 0.888, 0.8706, 0.9847], ["O", 0.529, 0.9732, 0.8856], ["Hf", 0.7809, 0.0467, 0.7209], ["O", 0.8173, 0.8749, 0.8426], ["O", 0.08, 0.8225, 0.6696], ["O", 0.896, 0.3717, 0.9741], ["O", 0.6345, 0.0143, 0.6813], ["O", 0.7708, 0.4977, 0.6019], ["O", 0.3729, 0.7394, 0.896], ["O", 0.7071, 0.6857, 0.5171], ["O", 0.1628, 0.6198, 0.5029], ["Zr", 0.5356, 0.1161, 0.633], ["O", 0.2658, 0.2341, 0.8818], ["O", 0.2418, 0.9547, 0.6057], ["O", 0.9111, 0.3159, 0.617], ["O", 0.1767, 0.5478, 0.8461], ["Hf", 0.1062, 0.6519, 0.7917], ["O", 0.9001, 0.6609, 0.6505], ["O", 0.7024, 0.7296, 0.7719], ["O", 0.0058, 0.28, 0.7253], ["Hf", 0.6329, 0.63, 0.91], ["O", 0.7311, 0.5341, 0.8608], ["O", 0.7522, 0.2529, 0.9145], ["O", 0.0315, 0.763, 0.9327], ["O", 0.7928, 0.334, 0.8274], ["O", 0.2473, 0.0136, 0.9472], ["Hf", 0.3875, 0.3765, 0.9165], ["O", 0.3668, 0.1734, 0.6132], ["Zr", 0.078, 0.5935, 0.9048], ["Zr", 0.3744, 0.9042, 0.9083], ["Hf", 0.7439, 0.3125, 0.5999], ["Hf", 0.2223, 0.0851, 0.5597], ["O", 0.5061, 0.2965, 0.7755], ["Zr", 0.5383, 0.3395, 0.7078], ["Zr", 0.8704, 0.371, 0.76], ["O", 0.0752, 0.0452, 0.6903], ["O", 0.301, 0.4963, 0.5976], ["Zr", 0.0079, 0.2032, 0.6616], ["O", 0.3703, 0.6516, 0.7019], ["O", 0.7588, 0.7975, 0.5974], ["O", 0.392, 0.998, 0.5365], ["O", 0.6229, 0.7477, 0.8572], ["O", 0.0437, 0.4231, 0.7891], ["O", 0.4599, 0.6084, 0.7967], ["O", 0.4723, 0.1628, 0.6987], ["Zr", 0.8018, 0.6778, 0.8288], ["O", 0.3751, 0.0778, 0.7924], ["O", 0.8986, 0.9837, 0.6016], ["Zr", 0.7543, 0.9863, 0.5667], ["O", 0.9961, 0.9942, 0.8851], ["O", 0.6003, 0.2993, 0.6429], ["O", 0.9863, 0.6706, 0.845], ["O", 0.8848, 0.9542, 0.7641], ["O", 0.1038, 0.3805, 0.6543], ["O", 0.5463, 0.5173, 0.702], ["Zr", 0.9592, 0.4956, 0.6316], ["Zr", 0.4212, 0.5692, 0.6456], ["O", 0.8308, 0.5433, 0.7774], ["O", 0.3416, 0.4123, 0.8483], ["O", 0.805, 0.7075, 0.9069], ["O", 0.0535, 0.7632, 0.574], ["O", 0.1411, 0.1632, 0.6137], ["O", 0.8427, 0.1652, 0.7758], ["O", 0.2949, 0.969, 0.726], ["O", 0.8518, 0.8914, 0.5092], ["O", 0.4976, 0.2427, 0.9396], ["O", 0.0306, 0.5142, 0.5594], ["O", 0.9658, 0.7281, 0.7529], ["O", 0.3779, 0.398, 0.6694], ["O", 0.6339, 0.0479, 0.7695], ["O", 0.5429, 0.2139, 0.855], ["Hf", 0.8194, 0.3993, 0.8922], ["O", 0.533, 0.7067, 0.6152], ["Zr", 0.2551, 0.0636, 0.668], ["O", 0.6935, 0.1371, 0.5969], ["Zr", 0.625, 0.9107, 0.8297], ["O", 0.0992, 0.5992, 0.9779], ["O", 0.3949, 0.8779, 0.9819], ["Hf", 0.6745, 0.6327, 0.5788], ["O", 0.2574, 0.9741, 0.8637], ["O", 0.0647, 0.192, 0.9501], ["O", 0.2283, 0.2322, 0.6902]]}, "structure_after_r2scan": {"lattice_angstrom": [[11.361, 0.0, 0.0], [0.0, 11.361, 0.0], [0.0, 0.0, 29.311]], "sites_fractional": [["Ge", 0.957, 0.0116, 0.4902], ["Ge", 0.2813, 0.2957, 0.4857], ["Ge", 0.0273, 0.53, 0.4965], ["Ge", 0.2523, 0.7442, 0.4816], ["Ge", 0.4926, 0.023, 0.4866], ["Ge", 0.7403, 0.2035, 0.4909], ["Ge", 0.5085, 0.4891, 0.4916], ["Ge", 0.7718, 0.775, 0.4755], ["Ge", 0.1232, 0.3867, 0.4415], ["Ge", 0.3711, 0.1406, 0.4357], ["Ge", 0.1127, 0.8834, 0.4428], ["Ge", 0.3917, 0.6242, 0.4391], ["Ge", 0.6356, 0.3648, 0.4424], ["Ge", 0.872, 0.1299, 0.4296], ["Ge", 0.6121, 0.8797, 0.4373], ["Ge", 0.8905, 0.6294, 0.4369], ["Ge", 0.0064, 0.2573, 0.388], ["Ge", 0.2461, 0.9993, 0.3907], ["Ge", 0.0114, 0.7545, 0.3873], ["Ge", 0.2533, 0.5054, 0.3898], ["Ge", 0.5055, 0.259, 0.3879], ["Ge", 0.7444, 0.9987, 0.3867], ["Ge", 0.5006, 0.7497, 0.3868], ["Ge", 0.7519, 0.4976, 0.3912], ["Ge", 0.125, 0.125, 0.3391], ["Ge", 0.375, 0.375, 0.3391], ["Ge", 0.125, 0.625, 0.3391], ["Ge", 0.375, 0.875, 0.3391], ["Ge", 0.625, 0.125, 0.3391], ["Ge", 0.875, 0.375, 0.3391], ["Ge", 0.625, 0.625, 0.3391], ["Ge", 0.875, 0.875, 0.3391], ["Ge", 0.0, 0.0, 0.2907], ["Ge", 0.25, 0.25, 0.2907], ["Ge", 0.0, 0.5, 0.2907], ["Ge", 0.25, 0.75, 0.2907], ["Ge", 0.5, 0.0, 0.2907], ["Ge", 0.75, 0.25, 0.2907], ["Ge", 0.5, 0.5, 0.2907], ["Ge", 0.75, 0.75, 0.2907], ["Ge", 0.125, 0.375, 0.2422], ["Ge", 0.375, 0.125, 0.2422], ["Ge", 0.125, 0.875, 0.2422], ["Ge", 0.375, 0.625, 0.2422], ["Ge", 0.625, 0.375, 0.2422], ["Ge", 0.875, 0.125, 0.2422], ["Ge", 0.625, 0.875, 0.2422], ["Ge", 0.875, 0.625, 0.2422], ["Ge", 0.0, 0.25, 0.1938], ["Ge", 0.25, 0.0, 0.1938], ["Ge", 0.0, 0.75, 0.1938], ["Ge", 0.25, 0.5, 0.1938], ["Ge", 0.5, 0.25, 0.1938], ["Ge", 0.75, 0.0, 0.1938], ["Ge", 0.5, 0.75, 0.1938], ["Ge", 0.75, 0.5, 0.1938], ["Ge", 0.125, 0.125, 0.1453], ["Ge", 0.375, 0.375, 0.1453], ["Ge", 0.125, 0.625, 0.1453], ["Ge", 0.375, 0.875, 0.1453], ["Ge", 0.625, 0.125, 0.1453], ["Ge", 0.875, 0.375, 0.1453], ["Ge", 0.625, 0.625, 0.1453], ["Ge", 0.875, 0.875, 0.1453], ["Ge", 0.0012, 0.9992, 0.0946], ["Ge", 0.248, 0.2523, 0.096], ["Ge", 0.0005, 0.4997, 0.0955], ["Ge", 0.2516, 0.746, 0.0969], ["Ge", 0.5019, 0.0019, 0.098], ["Ge", 0.753, 0.245, 0.096], ["Ge", 0.4984, 0.4994, 0.0936], ["Ge", 0.7527, 0.7458, 0.0963], ["Ge", 0.1251, 0.3759, 0.0463], ["Ge", 0.3774, 0.1277, 0.0495], ["Ge", 0.1257, 0.8661, 0.0474], ["Ge", 0.3628, 0.6191, 0.0444], ["Ge", 0.628, 0.368, 0.0467], ["Ge", 0.8752, 0.1208, 0.0443], ["Ge", 0.6313, 0.8792, 0.0515], ["Ge", 0.8778, 0.6243, 0.0449], ["Ge", 0.993, 0.2587, 0.9979], ["Ge", 0.2749, 0.9779, 0.0057], ["Ge", 0.0066, 0.7447, 0.9952], ["Ge", 0.2348, 0.4981, 0.9921], ["Ge", 0.5222, 0.2221, 0.0005], ["Ge", 0.7584, 0.9844, 0.9972], ["Ge", 0.4901, 0.7662, 0.0095], ["Ge", 0.7808, 0.4651, 0.0007], ["Zr", 0.8789, 0.8644, 0.9118], ["Zr", 0.1779, 0.6448, 0.5762], ["O", 0.3565, 0.3907, 0.9832], ["O", 0.5277, 0.8298, 0.7095], ["O", 0.7382, 0.3159, 0.533], ["O", 0.0467, 0.198, 0.8471], ["Zr", 0.5379, 0.6707, 0.7412], ["Zr", 0.6535, 0.838, 0.6572], ["O", 0.4175, 0.9704, 0.6538], ["Hf", 0.3831, 0.2352, 0.818], ["Hf", 0.6665, 0.218, 0.8025], ["O", 0.2306, 0.4945, 0.9272], ["Zr", 0.476, 0.9944, 0.7313], ["Hf", 0.1501, 0.3705, 0.7291], ["O", 0.6792, 0.6786, 0.6853], ["O", 0.9929, 0.4399, 0.8892], ["O", 0.821, 0.8797, 0.6856], ["O", 0.1113, 0.5964, 0.6403], ["O", 0.2968, 0.7229, 0.6261], ["Zr", 0.2661, 0.9166, 0.7961], ["O", 0.159, 0.5562, 0.7335], ["O", 0.2357, 0.2601, 0.5426], ["Zr", 0.8318, 0.6455, 0.7174], ["Zr", 0.9428, 0.8206, 0.6214], ["Hf", 0.1955, 0.6942, 0.6874], ["O", 0.4679, 0.8781, 0.7929], ["O", 0.3059, 0.7621, 0.5401], ["O", 0.548, 0.5308, 0.5484], ["Hf", 0.6342, 0.1289, 0.9102], ["O", 0.6277, 0.0877, 0.5085], ["Zr", 0.9219, 0.0461, 0.8213], ["Zr", 0.2596, 0.3276, 0.6212], ["O", 0.7512, 0.9873, 0.9351], ["O", 0.7249, 0.0798, 0.8485], ["O", 0.6207, 0.1045, 0.9831], ["O", 0.3971, 0.385, 0.5043], ["O", 0.5739, 0.7174, 0.9636], ["O", 0.246, 0.7394, 0.8211], ["O", 0.8459, 0.1484, 0.6767], ["Hf", 0.1392, 0.358, 0.8411], ["O", 0.7002, 0.3114, 0.7383], ["Zr", 0.3948, 0.8655, 0.5935], ["O", 0.7259, 0.4977, 0.9452], ["O", 0.8879, 0.4737, 0.6979], ["O", 0.1728, 0.7897, 0.7478], ["O", 0.8504, 0.1065, 0.5261], ["Zr", 0.0316, 0.9023, 0.7309], ["Hf", 0.1341, 0.1041, 0.8987], ["O", 0.0912, 0.9776, 0.7925], ["O", 0.0868, 0.043, 0.5223], ["O", 0.5736, 0.9391, 0.595], ["O", 0.4813, 0.5238, 0.9004], ["Hf", 0.3572, 0.6029, 0.8496], ["O", 0.233, 0.3025, 0.7844], ["O", 0.884, 0.8701, 0.9848], ["O", 0.5263, 0.9735, 0.8864], ["Hf", 0.7778, 0.0462, 0.7207], ["O", 0.8139, 0.8757, 0.8425], ["O", 0.0758, 0.8215, 0.6696], ["O", 0.8942, 0.3716, 0.9758], ["O", 0.6324, 0.0142, 0.6805], ["O", 0.7682, 0.496, 0.6022], ["O", 0.3698, 0.7399, 0.8963], ["O", 0.711, 0.6834, 0.5173], ["O", 0.1617, 0.619, 0.5025], ["Zr", 0.534, 0.1144, 0.6325], ["O", 0.2625, 0.2348, 0.8816], ["O", 0.2411, 0.9566, 0.6051], ["O", 0.9084, 0.3142, 0.6174], ["O", 0.1728, 0.5488, 0.8459], ["Hf", 0.103, 0.6535, 0.7916], ["O", 0.8964, 0.6597, 0.6502], ["O", 0.699, 0.7272, 0.7721], ["O", 0.0032, 0.2789, 0.7249], ["Hf", 0.6298, 0.6308, 0.9098], ["O", 0.7269, 0.5344, 0.8605], ["O", 0.7482, 0.2549, 0.9146], ["O", 0.0276, 0.7638, 0.9331], ["O", 0.7888, 0.3339, 0.8271], ["O", 0.2432, 0.0134, 0.9477], ["Hf", 0.3841, 0.3773, 0.9163], ["O", 0.3646, 0.1725, 0.613], ["Zr", 0.0742, 0.5931, 0.9049], ["Zr", 0.3712, 0.9043, 0.9086], ["Hf", 0.7419, 0.3113, 0.5995], ["Hf", 0.2214, 0.0859, 0.5586], ["O", 0.5024, 0.2959, 0.775], ["Zr", 0.5345, 0.338, 0.7071], ["Zr", 0.8668, 0.3711, 0.7595], ["O", 0.0751, 0.0446, 0.6892], ["O", 0.2984, 0.4974, 0.5969], ["Zr", 0.0074, 0.2025, 0.6613], ["O", 0.3682, 0.6524, 0.7013], ["O", 0.7559, 0.7961, 0.5973], ["O", 0.3899, 0.9974, 0.5353], ["O", 0.6198, 0.7483, 0.8575], ["O", 0.0399, 0.4209, 0.789], ["O", 0.4571, 0.6089, 0.7966], ["O", 0.4681, 0.1613, 0.6982], ["Zr", 0.7981, 0.6783, 0.8288], ["O", 0.3712, 0.0788, 0.7921], ["O", 0.8953, 0.9821, 0.6014], ["Zr", 0.7523, 0.9866, 0.5654], ["O", 0.9936, 0.994, 0.8851], ["O", 0.5982, 0.2969, 0.6427], ["O", 0.9834, 0.6721, 0.845], ["O", 0.8833, 0.9545, 0.7635], ["O", 0.1015, 0.3805, 0.6535], ["O", 0.5423, 0.5157, 0.7018], ["Zr", 0.9562, 0.495, 0.6311], ["Zr", 0.4182, 0.5694, 0.6446], ["O", 0.8297, 0.5427, 0.7772], ["O", 0.3385, 0.4138, 0.8484], ["O", 0.8018, 0.7084, 0.9065], ["O", 0.0507, 0.7632, 0.574], ["O", 0.1399, 0.1643, 0.6131], ["O", 0.839, 0.1646, 0.7758], ["O", 0.2922, 0.9697, 0.7258], ["O", 0.8494, 0.8894, 0.5083], ["O", 0.4953, 0.2444, 0.9402], ["O", 0.027, 0.5149, 0.5585], ["O", 0.9634, 0.7287, 0.753], ["O", 0.3758, 0.3968, 0.668], ["O", 0.6304, 0.0483, 0.7693], ["O", 0.5387, 0.215, 0.8551], ["Hf", 0.8156, 0.3996, 0.8912], ["O", 0.5304, 0.7044, 0.6148], ["Zr", 0.2548, 0.0647, 0.6673], ["O", 0.6914, 0.1361, 0.5963], ["Zr", 0.6211, 0.9117, 0.8301], ["O", 0.0952, 0.5994, 0.9776], ["O", 0.3914, 0.8782, 0.9824], ["Hf", 0.6724, 0.6311, 0.5782], ["O", 0.2544, 0.9743, 0.8641], ["O", 0.062, 0.193, 0.9504], ["O", 0.2242, 0.2327, 0.6902]]}, "definitions": "The barrier for holes is the channel's valence edge less the insulator's, and that for electrons is the insulator's conduction edge less the channel's. By our own rule, the glass's valence edge passes over one filled level for every 20 anions, which in oxides usually puts it 0.2 to 0.7 eV under the highest, and with nitrogen can put it further. Its conduction edge passes over up to as many empty levels that are spread over fewer than ten atoms.", "run_times": ["r²SCAN and HSE06 on the channel's crystal in our DFT code (8 atoms): 44 s on 16 vCPUs (Intel Xeon).", "melt, quench and vibrations of the glass with PET-MAD, 6 runs (99 atoms): 1,718 to 1,877 s each on 4 vCPUs (AMD EPYC).", "r²SCAN relaxation of the glass in our DFT code, 6 runs (99 atoms): 141 to 843 s each on 16 vCPUs (AMD EPYC, Intel Xeon).", "levels of the glass in our DFT code, once with HSE06 and twice with dielectric-dependent PBE0, 6 runs (99 atoms): 269 to 452 s each on 16 vCPUs (AMD EPYC).", "melt and quench of the insulator on the channel with PET-MAD, 10 runs (224 atoms): 1,155 to 3,379 s each on 16 vCPUs (AMD EPYC).", "r²SCAN relaxation of the stack in our DFT code, 10 runs (224 atoms): 191 to 580 s each on 16 vCPUs (AMD EPYC, Intel Xeon)."]}